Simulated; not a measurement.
{"formula": "CsIr(SO4)2", "space_group": "C2/m", "property": "spin–orbit splittings at the band edges", "method": {"name": "r²SCAN with spin–orbit coupling", "program": "dft", "known_error": "In our tests on 11 semiconductors with no atom heavier than tellurium, r²SCAN's split-off energies were typically 5% under the measured ones (in Carrier and Wei, arXiv:cond-mat/0403409), while its gaps are usually too narrow, and its spin splittings have had only one test against measurement (Sakano et al., arXiv:1205.3005)."}, "notes": ["The bands, and so the gap, were made self-consistent with spin–orbit coupling, with no atom moved.", "The crystal has an inversion, which with time reversal keeps every level twofold, so no band's spins are split.", "Coordinates of k are in the reciprocal axes of the conventional cell.", "The remaining notes are on the crystal's structure and ground state.", "In our tests on compounds of Rh, Ir, Pd, Pt or Au with oxygen or a halogen, the gap in r²SCAN was typically 30 to 50% narrower than HSE06's, which may itself be too wide."], "structure": {"cell": {"a": 8.072, "b": 5.232, "c": 8.676, "beta": 98.02}, "sites": [["Cs", "2a", 0, 0, 0], ["Ir", "2c", 0, 0, 0.5], ["S", "4i", 0.3824, 0, 0.6773], ["O", "4i", 0.2552, 0, 0.5368], ["O", "4i", 0.3191, 0, 0.8253], ["O", "8j", 0.0078, 0.2684, 0.3285]], "relaxed_in": "r²SCAN", "starting_structure": "a calculated one, made by putting other elements into a structure from the Materials Project or the Crystallography Open Database and relaxing it with the learned potential PET-OMat"}, "values": {"r²SCAN_gap_without_the_coupling_eV": 2.2, "r²SCAN_gap_with_the_coupling_eV": 2.17, "valence_top_at": "near k = (0, 0.5, 0.5)", "conduction_bottom_at": "zone-boundary point k = (0.5, 0.5, 0)", "valence_spin_splitting_meV": 0, "valence_spin_splitting_coefficient_α_eV_Å": 0, "conduction_spin_splitting_meV": 0, "conduction_spin_splitting_coefficient_α_eV_Å": 0}, "ground_state": {"method": "r²SCAN", "program": "dft", "energy_above_hull_meV_per_atom": 0, "magnetic_order": "none"}, "notes_on_the_results": {"notes": ["Without the coupling, neither edge is a threefold level that lies clear of the other bands, so no split-off energy is given."]}, "run_times": {"this_property": ["r²SCAN+SOC single point with band energies (12 atoms, 64 k-points, with a search for the band edges over many further k-points): 11 s on 16 vCPUs (AMD EPYC)."]}}